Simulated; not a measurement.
{"material": "amorphous C₅₃H₄₇ at 1.506 g/cm³", "family": "covalent amorphous films", "design": {"base": "C", "second": "H", "second_percent": 47, "third": null, "third_percent": 0, "fourth": null, "fourth_percent": 0, "packing": 65}, "nominal_atomic_percent": {"C": 53.0, "H": 47.0}, "method": "Learned potentials (NEPs) cooled 6 melts of about 149 atoms (starting temperature 3900 to 4000 K) at 8.4 to 35 K/ps, at the design's density. Of several coolings of each, the amorphous one of lowest energy was annealed by the learned potential PET-MAD. The amorphous ones were 5 from NEP89. r²SCAN+rVV10 then relaxed each glass's atoms at 0 K. Springs hindered gas molecules from forming while it was hot, and where there is Si they also hinder any O from bonding to C or H. The density is an input. So fast a quench leaves far more dangling bonds than a real film has, and the composition may really crystallise or unmix. VASP then calculated the cells in r²SCAN+rVV10 at one k-point, without spin. A cell counts as relaxed if no force is over 0.15 eV/Å. A learned potential proposes how the ions follow a strain or a field, and directions in which it slides are pinned. That can leave one cell's modulus a fifth too high. The moduli are Voigt's averages, an upper bound. Neighbours are counted within 0.4 Å of the sum of their covalent radii but not across four-membered rings, and their means are over the atoms other than hydrogen. The mean bond length averages each kind of bond's median, and leaves out bonds to hydrogen. The formation energy is from the elements' crystals and molecules, whose runs had their own cutoff and k-meshes, with no correction. The electrons' responses are plain r²SCAN's. The spectrum is of independent electrons on a finer mesh, with the empty bands raised by HSE06's shift. The index is at 633 nm, from ε∞ in a finite field, with that spectrum's dispersion. A defect's absorption can pull a cell's index below √ε∞.", "check_against_measurements": {"summary": "Against measurements on deposited films, at their measured densities, this method's mean error, and its root-mean-square error in a change, were: Young's modulus 15% high and 31% (9 cases, and 4 with no value); index 31% high and 76% (10 cases, and 7 with no value); dielectric constant κ 4% low and 23% (13 cases, and 1 with no value). Over amorphous materials of all sorts, they were 1% high and 2% for 50 bond lengths, and 1% high and 13% for 53 coordination numbers. The index did no better than predicting no change. No formation energy or thermal conductivity was compared.", "properties": {"Young's modulus": {"bar": "missed, with an error in a change of 31%, against a bar of 22% and 143% for predicting no change", "least_change_taken_as_resolved": "37%"}, "dielectric constant κ": {"bar": "missed, with an error in a change of 23%, against a bar of 15% and 40% for predicting no change", "least_change_taken_as_resolved": "27%"}, "mean bond length": {"bar": "missed, with an error in a change of 2.7% among films, against a bar of 2% and 22% for predicting no change", "least_change_taken_as_resolved": "4%"}, "mean coordination number": {"bar": "missed, with an error in a change of 13% (15% among films), against a bar of 10% and 69% for predicting no change", "least_change_taken_as_resolved": "17%"}}, "failed": {"refractive index": "an error in a change of 76%, against a bar of 3.5% and 18% for predicting no change"}}, "caution": "Some of these results are doubtful; see the notes after them.", "density_g_per_cm3": {"mean": 1.506, "standard_error": 0.0, "cells": 3}, "youngs_modulus_gpa": {"mean": 51.369, "standard_error": 2.575, "cells": 3}, "mean_coordination": {"mean": 3.342, "standard_error": 0.044, "cells": 3}, "mean_bond_length_angstrom": {"mean": 1.459, "standard_error": 0.024, "cells": 3}, "formation_energy_ev_per_atom": {"mean": 0.07, "standard_error": 0.015, "cells": 3}, "pressure_gpa": {"mean": 2.142, "standard_error": 0.156, "cells": 3}, "reuss_lower_bound_on_youngs_modulus_gpa": 36.355, "neighbours": {"C": {"C": {"number": 2.456, "median_distance_angstrom": 1.459}, "H": {"number": 0.886, "median_distance_angstrom": 1.091}}, "H": {"C": {"number": 1.0, "median_distance_angstrom": 1.091}}}, "notes_on_the_results": {"remarks": ["1 of the 6 melts ended with crystallites or stacked layers, and is left out.", "At this density 2 of the 6 melts ended with a large hole, or with no network that runs through the cell in all three directions, and are left out.", "Cell 2 gave no response to a field. Its gap in r²SCAN is under 0.25 eV, which is too narrow for a finite field.", "Cell 3 gave no response to a field. Its gap in r²SCAN is under 0.25 eV, which is too narrow for a finite field.", "The cells together hold free molecules, which a real film might lose: 1 CH4.", "HSE06's highest filled and lowest empty levels at Γ, which may be a defect's, lie 0.15, 0.13 eV apart in the cells. It puts the six levels on each side of the gap 0.62 eV further apart, on average, than r²SCAN does."]}, "run_times": ["melt and quenches on learned NEPs in LAMMPS, and an anneal on PET-MAD-S 1.6, 6 runs (149 atoms): 5,013 to 8,362 s each on 4 vCPUs (AMD EPYC, Intel Xeon).", "r²SCAN+rVV10 relaxation in VASP, 3 runs (149 atoms): 432 to 6,500 s each on 16 vCPUs (AMD EPYC, Intel Xeon).", "a step, with no result, 2 runs: 416 to 746 s each on 16 vCPUs (AMD EPYC).", "r²SCAN+rVV10 elastic constants in VASP, 3 runs (149 atoms): 677 to 5,447 s each on 16 vCPUs (AMD EPYC, Intel Xeon).", "HSE06 levels in VASP, 2 runs (149 atoms): 464 to 557 s each on 16 vCPUs (AMD EPYC).", "r²SCAN optical spectrum in VASP, 2 runs (149 atoms): 555 to 1,756 s each on 16 vCPUs (AMD EPYC)."]}